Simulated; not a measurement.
{"formula": "SrLa3Mn4O12", "space_group": "Im-3m", "property": "relaxed structure and formation energy", "method": {"name": "r²SCAN+U (U = 1.7 eV on Mn)", "program": "dft", "known_error": "On oxides and halides with a U in our tests, it missed measured formation enthalpies by 0.03 eV per atom and volumes by 1% on average. Its competing phases and elements may have used any of our builds. Put on one zero, their energies agreed within 0.13 meV per atom in nine of ten, but about one magnetic run in fifty ended in another state."}, "notes": ["A learned potential took the relaxation's first steps, and DFT finished it. No distortion of lower symmetry was looked for, except any that an order of spins or orbitals brings, so the crystal may be unstable against one.", "The hull is built from a list of measured and predicted phases of these elements, in the same method. Most of those were relaxed by a learned potential and then loosely by DFT, which in a few left the potential's cell as it was.", "The energies of the metals with a U, and of O₂, F₂ and Cl₂, each have a shift that is fitted to measured formation enthalpies.", "The states at the Fermi level are averaged over about 0.1 eV.", "The formation energy is relative to fcc Sr (ferromagnetic in r²SCAN, unlike the real metal; the moments lower that metal by about 8 meV per Sr atom), double hcp La, Mn's fitted energy and O₂'s fitted energy.", "The relaxed crystal is itself among the listed phases, one from the Materials Project.", "r²SCAN+U can choose the wrong magnetic order, or give one to a crystal that really has none."], "caution": "Some of these results are doubtful; see the notes after them.", "structure": {"cell": {"a": 7.768}, "sites": [["Sr", "2a", 0, 0, 0], ["La", "6b", 0, 0.5, 0.5], ["Mn", "8c", 0.25, 0.25, 0.25], ["O", "24h", 0, 0.2537, 0.2537]], "relaxed_in": "r²SCAN+U (U = 1.7 eV on Mn)", "before_relaxation": {"source": "a calculated one from the Alexandria database", "space_group": "Im-3m", "cell": {"a": 7.851}, "sites": [["Sr", "2a", 0, 0, 0], ["La", "6b", 0, 0.5, 0.5], ["Mn", "8c", 0.25, 0.25, 0.25], ["O", "24h", 0, 0.2544, 0.2544]]}}, "values": {"formation_energy_eV_per_atom": -2.903, "energy_above_hull_meV_per_atom": 16, "band_gap_eV": 0.0, "states_at_fermi_level_per_eV_per_atom": 0.08, "unenhanced_sommerfeld_coefficient_mJ_per_K2_per_mol_of_atoms": 0.18, "density_g_per_cm3": 6.49, "volume_Å3_per_atom": 11.72, "magnetic_order": "ferromagnetic", "kind_of_order_is_decided_in_this_method": true, "net_moment_μB_per_formula_unit": 15.0, "dimensions_of_bonding": 3, "is_polar": false, "nearest_neighbours_Å": {"Mn–O": 1.94, "La–O": 2.71, "Sr–O": 2.79}, "neighbours": {"Sr": "12 O at 2.79 Å [SrO₁₂ cuboctahedron]", "La": "12 O (4 at 2.71 and 8 at 2.75 Å) [LaO₁₂ cuboctahedron]", "Mn": "6 O at 1.94 Å [MnO₆ octahedron]", "O": "2 Mn at 1.94 Å (178° apart), 3 La (1 at 2.71 and 2 at 2.75 Å) and 1 Sr at 2.79 Å"}, "shortest_distances_of_other_pairs_Å": {"Sr–Mn": 3.36, "La–Mn": 3.36, "Sr–La": 3.88, "La–La": 3.88, "Mn–Mn": 3.88}, "lowest_mixture_of_other_formulas": [{"formula": "SrLa2Mn3O9", "space_group": "P-3c1", "share_of_atoms": 0.75, "formation_energy_eV_per_atom": -2.884, "structure_is_from": "Alexandria"}, {"formula": "LaMnO3", "space_group": "Pnma", "share_of_atoms": 0.25, "formation_energy_eV_per_atom": -3.01, "structure_is_from": "the Materials Project"}], "energy_above_that_mixture_meV_per_atom": 12}, "measured": ["Measured on La0.75Sr0.25MnO3 (alloy): saturation moment per atom 0.78 μB (single crystal, 4.2 K)."], "notes_on_the_results": {"notes": ["Through its 12 O, Sr shares faces with 6 La and 8 Mn, and corners with 12 La. Through its 12 O, La shares faces with 2 Sr, 4 La and 8 Mn, and corners with 4 Sr and 8 La. Through its 6 O, Mn shares faces with 2 Sr and 6 La, and corners with 6 Mn (Mn–O–Mn 178°).", "The crystal lies 16 meV per atom above another structure of this formula, one from the Materials Project in space group R-3c. That structure has a formation energy of −2.919 eV per atom and 11.8 Å³ per atom, and is listed with 40 atoms in its primitive cell. On its own mesh of k-points, that structure's gap is zero in r²SCAN+U (a full calculation may find another magnetic order, and a gap that differs by about 1 eV).", "The Mn ions lie on a symmetry axis and, by a rough count from the net moment, may have their d level partly filled, and no run started from a Jahn–Teller distortion that alternates from ion to ion. So r²SCAN+U could have missed a gap that needs such a distortion, or an order of the orbitals or charges.", "Occupations of the d shells' natural orbitals, out of 1 for each spin, with U = 1.7 eV on Mn: Mn, majority 1.00, 0.99 × 2, 0.69 × 2 and minority 0.21 × 2, 0.09 × 3.", "The electrons with a U may settle in several states, and this is the lowest that a search found in this cell.", "The crystal comes out as a metal with its U, which suits insulators: a U favours moments, and an order of charges or orbitals that would open a gap can be missed."]}, "run_times": {"relaxation_and_ground_state": ["The learned potential PET-OMat, first guess at the structure, which DFT may not use (20 atoms): 11 s on 4 vCPUs (AMD EPYC).", "r²SCAN+U single point, 22 runs (spin-polarised): from 9 s (20 atoms, 3×3×3 k-mesh, light settings) to 56 s (40 atoms, 3×3×3 k-mesh) on 4 vCPUs (AMD EPYC), summing to 9.3 min.", "r²SCAN+U single point, 8 runs (spin-polarised): from 11 s (20 atoms, 5×5×5 k-mesh, light settings) to 53 s (80 atoms, 64 k-points, light settings) on 16 vCPUs (AMD EPYC), summing to 3.5 min.", "r²SCAN+U search for the lowest filling of the orbitals, 3 runs (spin-polarised, light settings): from 11 s (20 atoms, 3×3×3 k-mesh) to 9.7 min (40 atoms, 8 k-points) on 4 vCPUs (AMD EPYC), summing to 12 min.", "r²SCAN+U relaxation, 5 runs (spin-polarised): from 17 s (20 atoms, 6×6×6 k-mesh, 4 steps) to 84 s (40 atoms, 5×5×5 k-mesh, 9 steps) on 16 vCPUs (AMD EPYC), summing to 4.2 min.", "r²SCAN+U single point with band energies, 2 runs (20 atoms, 8×8×8 k-mesh, spin-polarised): 13 s (bands at 4 k-points) and 16 s (bands at 50 k-points) on 16 vCPUs (AMD EPYC).", "Together these used 3.6 vCPU-hours."]}}